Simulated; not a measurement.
{"formula": "Na2BeSi2O6", "space_group": "Fdd2", "property": "refractive index and optical absorption", "method": {"name": "r²SCAN by independent particles, moved to HSE06's gap, without excitons, local fields, phonons or spin–orbit coupling", "program": "dft", "known_error": "In our tests on 54 crystals with direct gaps over 1.2 eV, it missed the refractive index measured below the gap by 3% on average, while Abbe numbers were about a quarter too high, and absorption near the edge was often only half the measured."}, "notes": ["The onsets share the error of HSE06's gap. In our tests on 19 crystals other than halides to which it gave over 6 eV, HSE06 missed the measured gap, mostly an edge of absorption, by 0.65 eV on average, and was usually too narrow.", "The remaining notes are on the crystal's structure and ground state.", "The gap in r²SCAN is typically 20 to 30% too narrow, by our tests."], "values": {"refractive_index_at_long_wavelengths": 1.53, "electronic_permittivity": 2.36, "refractive_index_at_589_nm": 1.54, "refractive_index_at_589_nm_by_polarisation": {"along a": 1.55, "along b": 1.55, "along c": 1.54}, "birefringence_at_long_wavelengths": 0.003, "birefringence_at_589_nm": 0.003, "abbe_number": 79, "onset_of_direct_absorption_at_1_per_μm_eV": 7.28, "onset_above_band_gap_eV": 0.56, "onset_of_direct_absorption_at_10_per_μm_eV": 8.28, "direct_absorption_at_589_nm_per_μm": 0, "efficiency_of_an_ideal_solar_cell_0.5_μm_thick_by_direct_absorption_percent": 0.0}, "measured": ["Measured: refractive index 1.549 (chkalovite, at 589 nm, single listed index).", "Measured: size of the birefringence 0.005 (chkalovite, single crystal)."], "structure": {"cell": {"a": 6.862, "b": 21.077, "c": 21.066}, "sites": [["Na", "8a", 0, 0, 0], ["Na", "8a", 0, 0, 0.3711], ["Na", "16b", 0.0057, 0.1736, 0.89], ["Na", "16b", 0.0103, 0.158, 0.5247], ["Be", "8a", 0, 0, 0.2252], ["Be", "16b", 0.0153, 0.1681, 0.685], ["Si", "8a", 0, 0, 0.5191], ["Si", "8a", 0, 0, 0.8593], ["Si", "16b", 0.0059, 0.1839, 0.3717], ["Si", "16b", 0.0114, 0.1498, 0.035], ["O", "16b", 0.0447, 0.4011, 0.5923], ["O", "16b", 0.0478, 0.4386, 0.3128], ["O", "16b", 0.0497, 0.4377, 0.9788], ["O", "16b", 0.0597, 0.2635, 0.8164], ["O", "16b", 0.061, 0.2677, 0.1496], ["O", "16b", 0.0676, 0.2236, 0.4332], ["O", "16b", 0.0784, 0.0552, 0.273], ["O", "16b", 0.0812, 0.1157, 0.6307], ["O", "16b", 0.0817, 0.1098, 0.9749]], "relaxed_in": "r²SCAN", "starting_structure": "a measured one from the Crystallography Open Database"}, "ground_state": {"method": "r²SCAN", "program": "dft", "energy_above_hull_meV_per_atom": 0, "magnetic_order": "none"}, "notes_on_the_results": {"notes": ["Every transition is moved up by 1.13 eV, which makes the least direct gap 6.73 eV, as in HSE06. That is also its band gap.", "The transition across r²SCAN's least direct gap, at Γ, is weak: its Kane energy 2|p|²/m is 0.02 eV, as a mean over polarisations (0.02 along a, 0.03 along b and 0.00 along c). That is summed over the 2 transitions within about 0.03 eV of the lowest. The first transition at that point whose mean Kane energy is 1 eV or more lies 0.85 eV higher.", "Direct absorption that is under 1 per μm, but can still matter in a thick piece, begins at the least direct gap of 6.73 eV.", "Some polarisation reaches 1 per μm at 7.14 eV, and at 7.56 eV all of them do, a spread of 0.42 eV. By axis, it is first reached at 7.29 eV along a, 7.14 eV along b and 7.56 eV along c.", "Up to 14 eV, the mean ε₂, smoothed by 0.1 eV, has a peak of 2.6 at 12.2 eV."]}, "run_times": {"this_property": ["HSE06 single point with band energies (66 atoms, 12 k-points, bands at 4 k-points): 55 s on 32 vCPUs (AMD EPYC).", "r²SCAN single point with independent-particle optics (66 atoms, 24 k-points, 377 bands, k·p interpolation between the k-points): 77 s on 16 vCPUs (AMD EPYC).", "r²SCAN single point with independent-particle optics (66 atoms, 24 k-points, 1 k-point for the optics, 123 empty bands): 43 s on 16 vCPUs (AMD EPYC).", "Together these used 61 vCPU-minutes."]}}